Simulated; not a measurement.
{"material": "amorphous Hf₀.₆Al₀.₄O₁.₈ on GaSb", "family": "amorphous insulators on silicon, germanium and other cubic channels", "design": {"channel": "GaSb", "host": "Hf", "guest": "Al", "share": 0.4, "nitrogen": 0}, "what": "one periodic stack of amorphous Hf₀.₆Al₀.₄O₁.₈ and GaSb(001), with two interfaces", "formula": "Al24Ga48Hf36O120Sb40", "method": "A stack is periodic, with two abrupt interfaces on GaSb(001), and has no native oxide, interlayer, hydrogen or fixed charge. Both of the channel's faces end in Ga. The insulator has just enough extra anions to take the electrons of the faces' cut bonds. The insulator was melted and quenched between the faces by the learned potential PET-MAD, with every mass set to 25 u, under restraints that keep the channel whole, its back bonds free of anions, the anions apart and the film unpolarised. Then r²SCAN relaxed it for up to about eight steps at one k-point, with the channel's inner planes held, and lined up the two sides by the potentials at their atoms. The insulator's edges are medians over 6 cells of the glass alone, which PET-MAD quenched and r²SCAN relaxed. They are from PBE0 with 1/ε∞ of exact exchange, in one snapshot of PET-MAD's zero-point and 300 K vibrations. The channel's edges are HSE06's at r²SCAN's lattice, with the valence edge raised as spin–orbit coupling raises r²SCAN's. The code is our DFT code, but for the channel's lattice and spin–orbit shift and the glass's ε∞, which are VASP's.", "check_against_measurements": {"summary": "This method failed its check, against internal photoemission from one group on 12 channels and photoemission from seven groups on silicon. Between channels, a change in the insulator's conduction edge over the channel's valence edge was 0.68 eV off (root mean square), where 0.5 was allowed and predicting no change gives 0.70. A change of insulator was 0.69 eV off for electrons, against 0.64, and 0.87 for holes, against 0.92. Without silica, both were about twice as far off as predicting no change. Against internal photoemission, the conduction edges of insulators other than silica lay 0.5 eV too low on silicon, on average, and 0.5 eV too high on germanium. Barriers for holes were 0.7 eV too high on average, and Al₂O₃'s and HfO₂'s on silicon 0.9 to 2.3 eV too high. Nine of the alloy channels weren't compared, SiGe among them. The channel's gap, which the barrier for electrons subtracts, is unchecked, as are the density, the permittivity and the bonds.", "properties": {}}, "caveats": ["The potential feels no long-range field, and it sets where the ions near the interface end up, and so the interface's dipole. Melting eight pairs again in r²SCAN moved their mean barriers by up to 0.7 eV, and the standard errors leave that out.", "A stack has a gap if r²SCAN gives it over 0.3 eV at its one k-point. The others are averaged in, and the mean is unsound if they are the majority.", "By our own rule, a cell is partly crystallised if its cations' strongest Bragg peak is over half a perfect crystal's. Glassy ones have 0.15 to 0.4 of it, and some lie between.", "The hybrid's gaps of these glasses can miss those of real films by about 2 eV either way. Silica's is 9.9 eV against a measured 8.9 (Afanas'ev and Stesmans, 2000)."], "this_stack": {"electron_barrier_ev": 2.439, "hole_barrier_ev": 3.624, "r2scan_gap_at_one_k_point_ev": 0.91}, "mean_of_all_stacks": {"electron_barrier_ev": 2.454, "hole_barrier_ev": 3.611, "percent_with_a_gap": 90.0}, "partly_crystallised": false, "strongest_bragg_peak_of_the_cations": 0.155, "mean_atom_of_the_channel_faces": {"bonds_to_insulator_anions": 2.062, "bonds_to_insulator_cations": 0.312, "bonds_along_the_face": 0.0, "share_with_under_four_bonds": 0.062}, "largest_force_left_ev_angstrom": 0.091, "quench_ps": 13.8, "structure_from_learned_potential": {"lattice_angstrom": [[12.272, 0.0, 0.0], [0.0, 12.272, 0.0], [0.0, 0.0, 32.503]], "sites_fractional": [["Ga", 0.0132, 0.0566, 0.4746], ["Ga", 0.2236, 0.2328, 0.4601], ["Ga", 0.9549, 0.4805, 0.4871], ["Ga", 0.2516, 0.7457, 0.4771], ["Ga", 0.5285, 0.0148, 0.4644], ["Ga", 0.7438, 0.2034, 0.4731], ["Ga", 0.4912, 0.476, 0.4735], ["Ga", 0.7684, 0.749, 0.4832], ["Sb", 0.1048, 0.3804, 0.4242], ["Sb", 0.3753, 0.118, 0.4228], ["Sb", 0.1201, 0.8804, 0.4328], ["Sb", 0.3724, 0.6177, 0.429], ["Sb", 0.63, 0.3592, 0.4292], ["Sb", 0.876, 0.1235, 0.4178], ["Sb", 0.634, 0.8588, 0.4259], ["Sb", 0.8747, 0.619, 0.4287], ["Ga", 0.0007, 0.2527, 0.3746], ["Ga", 0.2436, 0.9905, 0.379], ["Ga", 0.999, 0.7495, 0.3818], ["Ga", 0.2427, 0.4945, 0.3787], ["Ga", 0.4991, 0.2497, 0.3778], ["Ga", 0.7459, 0.9905, 0.3768], ["Ga", 0.5001, 0.7466, 0.3787], ["Ga", 0.7522, 0.4981, 0.3802], ["Sb", 0.125, 0.125, 0.3304], ["Sb", 0.375, 0.375, 0.3304], ["Sb", 0.125, 0.625, 0.3304], ["Sb", 0.375, 0.875, 0.3304], ["Sb", 0.625, 0.125, 0.3304], ["Sb", 0.875, 0.375, 0.3304], ["Sb", 0.625, 0.625, 0.3304], ["Sb", 0.875, 0.875, 0.3304], ["Ga", 0.0, 0.0, 0.2832], ["Ga", 0.25, 0.25, 0.2832], ["Ga", 0.0, 0.5, 0.2832], ["Ga", 0.25, 0.75, 0.2832], ["Ga", 0.5, 0.0, 0.2832], ["Ga", 0.75, 0.25, 0.2832], ["Ga", 0.5, 0.5, 0.2832], ["Ga", 0.75, 0.75, 0.2832], ["Sb", 0.125, 0.375, 0.236], ["Sb", 0.375, 0.125, 0.236], ["Sb", 0.125, 0.875, 0.236], ["Sb", 0.375, 0.625, 0.236], ["Sb", 0.625, 0.375, 0.236], ["Sb", 0.875, 0.125, 0.236], ["Sb", 0.625, 0.875, 0.236], ["Sb", 0.875, 0.625, 0.236], ["Ga", 0.0, 0.25, 0.1888], ["Ga", 0.25, 0.0, 0.1888], ["Ga", 0.0, 0.75, 0.1888], ["Ga", 0.25, 0.5, 0.1888], ["Ga", 0.5, 0.25, 0.1888], ["Ga", 0.75, 0.0, 0.1888], ["Ga", 0.5, 0.75, 0.1888], ["Ga", 0.75, 0.5, 0.1888], ["Sb", 0.125, 0.125, 0.1416], ["Sb", 0.375, 0.375, 0.1416], ["Sb", 0.125, 0.625, 0.1416], ["Sb", 0.375, 0.875, 0.1416], ["Sb", 0.625, 0.125, 0.1416], ["Sb", 0.875, 0.375, 0.1416], ["Sb", 0.625, 0.625, 0.1416], ["Sb", 0.875, 0.875, 0.1416], ["Ga", 0.9967, 0.0008, 0.0907], ["Ga", 0.255, 0.2453, 0.0956], ["Ga", 0.9897, 0.5131, 0.0965], ["Ga", 0.2399, 0.767, 0.0929], ["Ga", 0.5026, 0.9949, 0.0957], ["Ga", 0.7474, 0.2541, 0.0934], ["Ga", 0.4939, 0.5069, 0.0933], ["Ga", 0.7474, 0.7589, 0.0932], ["Sb", 0.1298, 0.3927, 0.0582], ["Sb", 0.372, 0.1104, 0.0509], ["Sb", 0.1113, 0.874, 0.0402], ["Sb", 0.3654, 0.6385, 0.0466], ["Sb", 0.6252, 0.3874, 0.0465], ["Sb", 0.8662, 0.1341, 0.0423], ["Sb", 0.6218, 0.8787, 0.0434], ["Sb", 0.8783, 0.6433, 0.0445], ["Ga", 0.9874, 0.2987, 0.0128], ["Ga", 0.2145, 0.0289, 0.9971], ["Ga", 0.0048, 0.7151, 0.9795], ["Ga", 0.2135, 0.5329, 0.0044], ["Ga", 0.5011, 0.2406, 0.0111], ["Ga", 0.697, 0.0502, 0.9958], ["Ga", 0.5038, 0.732, 0.994], ["Ga", 0.7693, 0.4993, 0.0007], ["O", 0.7761, 0.1105, 0.7145], ["O", 0.9513, 0.1091, 0.6701], ["Hf", 0.4903, 0.539, 0.8069], ["O", 0.3086, 0.8329, 0.5202], ["Al", 0.0789, 0.6529, 0.7293], ["O", 0.0684, 0.4602, 0.8949], ["Hf", 0.4892, 0.1893, 0.6828], ["O", 0.1977, 0.1749, 0.5858], ["Hf", 0.1367, 0.7995, 0.641], ["O", 0.6339, 0.5061, 0.6789], ["O", 0.6211, 0.4688, 0.7925], ["O", 0.2706, 0.1491, 0.7427], ["O", 0.7817, 0.5375, 0.9458], ["Hf", 0.5999, 0.929, 0.6451], ["O", 0.2001, 0.9801, 0.6451], ["O", 0.4766, 0.4528, 0.6134], ["O", 0.4636, 0.8418, 0.6333], ["O", 0.9237, 0.3, 0.9007], ["Hf", 0.1445, 0.2593, 0.72], ["O", 0.5928, 0.9226, 0.7907], ["O", 0.5223, 0.4609, 0.5289], ["O", 0.8756, 0.4435, 0.6627], ["Al", 0.8116, 0.1033, 0.6617], ["O", 0.5042, 0.7317, 0.5652], ["Hf", 0.881, 0.9646, 0.917], ["O", 0.5915, 0.2927, 0.6502], ["O", 0.2325, 0.6229, 0.8436], ["Al", 0.1446, 0.6725, 0.8052], ["O", 0.1251, 0.6191, 0.972], ["O", 0.8089, 0.0642, 0.793], ["O", 0.499, 0.6101, 0.9507], ["Al", 0.496, 0.3609, 0.5711], ["O", 0.3067, 0.3645, 0.8951], ["Hf", 0.479, 0.9441, 0.7423], ["O", 0.1744, 0.6708, 0.5193], ["Al", 0.2905, 0.1011, 0.7928], ["Al", 0.8641, 0.3496, 0.6216], ["O", 0.002, 0.8879, 0.6548], ["Hf", 0.8681, 0.1997, 0.7549], ["O", 0.842, 0.0639, 0.8684], ["Hf", 0.6727, 0.7609, 0.5722], ["O", 0.4605, 0.4844, 0.8661], ["Al", 0.335, 0.9028, 0.6432], ["O", 0.4285, 0.7912, 0.7408], ["O", 0.2087, 0.8075, 0.8123], ["O", 0.77, 0.9763, 0.6423], ["Hf", 0.7339, 0.1716, 0.8362], ["Al", 0.983, 0.4378, 0.76], ["O", 0.8166, 0.4594, 0.5076], ["O", 0.0706, 0.6823, 0.6774], ["O", 0.9355, 0.221, 0.8181], ["O", 0.4246, 0.2811, 0.9647], ["O", 0.5863, 0.1442, 0.9762], ["Hf", 0.2389, 0.0689, 0.8847], ["O", 0.1661, 0.0443, 0.8149], ["O", 0.6617, 0.6909, 0.8894], ["Hf", 0.4255, 0.8805, 0.5635], ["Hf", 0.2487, 0.2761, 0.9476], ["O", 0.1942, 0.3951, 0.5847], ["O", 0.997, 0.9084, 0.8048], ["Al", 0.3733, 0.4047, 0.7451], ["O", 0.3404, 0.1488, 0.9201], ["O", 0.1682, 0.7834, 0.9037], ["Hf", 0.297, 0.7706, 0.8655], ["O", 0.3774, 0.011, 0.5981], ["O", 0.1301, 0.1033, 0.6943], ["O", 0.6448, 0.5957, 0.5952], ["O", 0.6514, 0.0877, 0.4887], ["O", 0.7943, 0.4529, 0.5945], ["O", 0.6851, 0.7771, 0.6382], ["O", 0.8578, 0.4224, 0.7852], ["O", 0.9924, 0.3054, 0.7361], ["O", 0.6126, 0.8927, 0.8686], ["Al", 0.1385, 0.9136, 0.7899], ["Hf", 0.0087, 0.9843, 0.7113], ["O", 0.0104, 0.5281, 0.7202], ["O", 0.1234, 0.2812, 0.6598], ["O", 0.2743, 0.8263, 0.5973], ["Hf", 0.3469, 0.6778, 0.7164], ["O", 0.3893, 0.9976, 0.7909], ["O", 0.2068, 0.6468, 0.7519], ["O", 0.2378, 0.3781, 0.7331], ["O", 0.8858, 0.4007, 0.9921], ["O", 0.9917, 0.0871, 0.7598], ["O", 0.9636, 0.6352, 0.9296], ["O", 0.2733, 0.3071, 0.5072], ["Al", 0.9776, 0.5596, 0.667], ["O", 0.3356, 0.1647, 0.6586], ["O", 0.2032, 0.9839, 0.9407], ["O", 0.9071, 0.0283, 0.5171], ["O", 0.5575, 0.6839, 0.8015], ["Hf", 0.7452, 0.5549, 0.6433], ["O", 0.0632, 0.4482, 0.5268], ["Al", 0.011, 0.2082, 0.9268], ["O", 0.9782, 0.0653, 0.5914], ["O", 0.5207, 0.0417, 0.9072], ["Hf", 0.3852, 0.4986, 0.9232], ["Al", 0.6452, 0.9961, 0.5357], ["O", 0.8637, 0.8158, 0.8801], ["O", 0.1965, 0.1747, 0.9905], ["O", 0.2695, 0.7859, 0.6753], ["O", 0.279, 0.437, 0.9679], ["O", 0.5274, 0.2634, 0.8906], ["O", 0.5836, 0.1255, 0.8312], ["Hf", 0.1242, 0.6108, 0.8986], ["O", 0.8674, 0.498, 0.8765], ["Hf", 0.0895, 0.1132, 0.6303], ["O", 0.7951, 0.6617, 0.8316], ["O", 0.7246, 0.2513, 0.7781], ["O", 0.106, 0.705, 0.592], ["O", 0.9842, 0.2962, 0.5975], ["Al", 0.3388, 0.1489, 0.6018], ["O", 0.581, 0.0969, 0.6402], ["O", 0.728, 0.969, 0.9447], ["O", 0.7036, 0.1035, 0.5681], ["Al", 0.6414, 0.2088, 0.6065], ["Hf", 0.1472, 0.2904, 0.5401], ["Hf", 0.8605, 0.1442, 0.5602], ["Hf", 0.9358, 0.4445, 0.9331], ["Hf", 0.4136, 0.3114, 0.8541], ["O", 0.7837, 0.8332, 0.7894], ["O", 0.52, 0.1082, 0.731], ["O", 0.3391, 0.9386, 0.8676], ["Al", 0.1902, 0.7928, 0.5531], ["O", 0.056, 0.4405, 0.8056], ["Al", 0.7265, 0.3849, 0.7998], ["Hf", 0.8179, 0.6446, 0.8952], ["O", 0.3783, 0.9741, 0.6912], ["O", 0.0193, 0.7053, 0.7733], ["O", 0.0841, 0.885, 0.5475], ["O", 0.1379, 0.1941, 0.9016], ["O", 0.0553, 0.3152, 0.9608], ["Al", 0.0938, 0.3737, 0.6219], ["O", 0.7064, 0.6535, 0.5238], ["O", 0.6355, 0.3238, 0.5696], ["Al", 0.2676, 0.0636, 0.6932], ["Hf", 0.4982, 0.996, 0.8426], ["O", 0.3061, 0.5881, 0.582], ["Al", 0.4888, 0.1729, 0.9302], ["O", 0.4513, 0.3518, 0.7028], ["O", 0.944, 0.0929, 0.9449], ["O", 0.4484, 0.7293, 0.8712], ["O", 0.7563, 0.3278, 0.8486], ["O", 0.6231, 0.9185, 0.7082], ["O", 0.4059, 0.5457, 0.7515], ["Hf", 0.9203, 0.7642, 0.82], ["Hf", 0.9746, 0.0588, 0.8276], ["O", 0.9129, 0.7796, 0.4969], ["Hf", 0.7391, 0.9559, 0.7519], ["O", 0.7911, 0.218, 0.6246], ["O", 0.8503, 0.7998, 0.59], ["Hf", 0.6992, 0.4858, 0.5453], ["O", 0.4331, 0.2388, 0.5816], ["O", 0.1047, 0.1676, 0.4952], ["Hf", 0.6631, 0.7713, 0.8281], ["Al", 0.1019, 0.8967, 0.922], ["O", 0.9879, 0.8572, 0.9514], ["Hf", 0.8444, 0.8269, 0.6523], ["O", 0.7288, 0.873, 0.5255], ["O", 0.6004, 0.9165, 0.5814], ["O", 0.415, 0.3712, 0.7957], ["O", 0.4177, 0.6117, 0.6665], ["Hf", 0.4451, 0.6162, 0.6076], ["Al", 0.5298, 0.4195, 0.6641], ["Al", 0.6016, 0.9316, 0.9212], ["O", 0.1376, 0.9155, 0.7365], ["O", 0.504, 0.9671, 0.518], ["O", 0.3305, 0.1671, 0.8384], ["O", 0.8636, 0.6574, 0.6633], ["O", 0.0355, 0.6728, 0.8487], ["Al", 0.535, 0.7043, 0.9116], ["O", 0.8398, 0.242, 0.5145], ["O", 0.2888, 0.6163, 0.9151], ["Hf", 0.1531, 0.5596, 0.5679], ["O", 0.0587, 0.5103, 0.6251], ["Hf", 0.9279, 0.8766, 0.5426], ["Hf", 0.9426, 0.3813, 0.8435], ["O", 0.8626, 0.8977, 0.7146], ["O", 0.0459, 0.9838, 0.8822], ["O", 0.5366, 0.8193, 0.946]]}, "structure_after_r2scan": {"lattice_angstrom": [[12.272, 0.0, 0.0], [0.0, 12.272, 0.0], [0.0, 0.0, 32.503]], "sites_fractional": [["Ga", 0.0141, 0.0516, 0.4717], ["Ga", 0.2286, 0.23, 0.4579], ["Ga", 0.9621, 0.4663, 0.4843], ["Ga", 0.2505, 0.7389, 0.4758], ["Ga", 0.5305, 0.0108, 0.4638], ["Ga", 0.7421, 0.201, 0.4719], ["Ga", 0.4943, 0.474, 0.4728], ["Ga", 0.7847, 0.7528, 0.4858], ["Sb", 0.1054, 0.3755, 0.4232], ["Sb", 0.3781, 0.1148, 0.4222], ["Sb", 0.1212, 0.8778, 0.4329], ["Sb", 0.3755, 0.6159, 0.4286], ["Sb", 0.6318, 0.3582, 0.4287], ["Sb", 0.8745, 0.1203, 0.4168], ["Sb", 0.638, 0.8565, 0.4261], ["Sb", 0.8803, 0.6193, 0.431], ["Ga", 0.9978, 0.2497, 0.3738], ["Ga", 0.2431, 0.9893, 0.3786], ["Ga", 0.9989, 0.7496, 0.3815], ["Ga", 0.2438, 0.4951, 0.3784], ["Ga", 0.4992, 0.2499, 0.3774], ["Ga", 0.7437, 0.9885, 0.3761], ["Ga", 0.5023, 0.7485, 0.3785], ["Ga", 0.7542, 0.5014, 0.3807], ["Sb", 0.125, 0.125, 0.3304], ["Sb", 0.375, 0.375, 0.3304], ["Sb", 0.125, 0.625, 0.3304], ["Sb", 0.375, 0.875, 0.3304], ["Sb", 0.625, 0.125, 0.3304], ["Sb", 0.875, 0.375, 0.3304], ["Sb", 0.625, 0.625, 0.3304], ["Sb", 0.875, 0.875, 0.3304], ["Ga", 0.0, 0.0, 0.2832], ["Ga", 0.25, 0.25, 0.2832], ["Ga", 0.0, 0.5, 0.2832], ["Ga", 0.25, 0.75, 0.2832], ["Ga", 0.5, 0.0, 0.2832], ["Ga", 0.75, 0.25, 0.2832], ["Ga", 0.5, 0.5, 0.2832], ["Ga", 0.75, 0.75, 0.2832], ["Sb", 0.125, 0.375, 0.236], ["Sb", 0.375, 0.125, 0.236], ["Sb", 0.125, 0.875, 0.236], ["Sb", 0.375, 0.625, 0.236], ["Sb", 0.625, 0.375, 0.236], ["Sb", 0.875, 0.125, 0.236], ["Sb", 0.625, 0.875, 0.236], ["Sb", 0.875, 0.625, 0.236], ["Ga", 0.0, 0.25, 0.1888], ["Ga", 0.25, 0.0, 0.1888], ["Ga", 0.0, 0.75, 0.1888], ["Ga", 0.25, 0.5, 0.1888], ["Ga", 0.5, 0.25, 0.1888], ["Ga", 0.75, 0.0, 0.1888], ["Ga", 0.5, 0.75, 0.1888], ["Ga", 0.75, 0.5, 0.1888], ["Sb", 0.125, 0.125, 0.1416], ["Sb", 0.375, 0.375, 0.1416], ["Sb", 0.125, 0.625, 0.1416], ["Sb", 0.375, 0.875, 0.1416], ["Sb", 0.625, 0.125, 0.1416], ["Sb", 0.875, 0.375, 0.1416], ["Sb", 0.625, 0.625, 0.1416], ["Sb", 0.875, 0.875, 0.1416], ["Ga", 0.9956, 0.9993, 0.0909], ["Ga", 0.2561, 0.2446, 0.0953], ["Ga", 0.992, 0.511, 0.096], ["Ga", 0.2423, 0.7642, 0.0929], ["Ga", 0.5029, 0.9937, 0.0957], ["Ga", 0.7474, 0.2531, 0.0932], ["Ga", 0.497, 0.5043, 0.0932], ["Ga", 0.7498, 0.7567, 0.0927], ["Sb", 0.13, 0.3888, 0.0564], ["Sb", 0.3742, 0.1095, 0.05], ["Sb", 0.1126, 0.8725, 0.0407], ["Sb", 0.3662, 0.6324, 0.0463], ["Sb", 0.6253, 0.384, 0.0451], ["Sb", 0.8629, 0.1286, 0.0419], ["Sb", 0.6217, 0.8757, 0.0429], ["Sb", 0.8789, 0.639, 0.044], ["Ga", 0.9858, 0.2892, 0.0134], ["Ga", 0.2189, 0.0266, 0.9975], ["Ga", 0.0092, 0.7153, 0.9818], ["Ga", 0.2151, 0.53, 0.0031], ["Ga", 0.5029, 0.238, 0.0089], ["Ga", 0.6954, 0.0448, 0.9949], ["Ga", 0.5038, 0.7299, 0.9946], ["Ga", 0.7728, 0.4931, 0.0001], ["O", 0.7729, 0.0958, 0.7116], ["O", 0.9562, 0.0949, 0.6712], ["Hf", 0.4799, 0.5231, 0.8019], ["O", 0.3081, 0.8246, 0.5192], ["Al", 0.0739, 0.6446, 0.7285], ["O", 0.0928, 0.4596, 0.91], ["Hf", 0.4941, 0.1849, 0.6805], ["O", 0.1961, 0.1565, 0.5846], ["Hf", 0.134, 0.7865, 0.6371], ["O", 0.6284, 0.5027, 0.6787], ["O", 0.6018, 0.4405, 0.7859], ["O", 0.266, 0.1414, 0.7442], ["O", 0.7843, 0.5283, 0.9448], ["Hf", 0.6022, 0.9229, 0.6444], ["O", 0.1946, 0.9535, 0.6359], ["O", 0.481, 0.4444, 0.6117], ["O", 0.4668, 0.8386, 0.6345], ["O", 0.9328, 0.2932, 0.897], ["Hf", 0.1277, 0.2353, 0.7176], ["O", 0.5871, 0.9035, 0.79], ["O", 0.528, 0.4543, 0.5278], ["O", 0.87, 0.4325, 0.6623], ["Al", 0.8177, 0.0909, 0.6599], ["O", 0.5087, 0.7258, 0.564], ["Hf", 0.8794, 0.956, 0.9163], ["O", 0.5977, 0.2893, 0.6497], ["O", 0.2326, 0.6131, 0.843], ["Al", 0.1431, 0.6629, 0.8052], ["O", 0.1356, 0.6303, 0.973], ["O", 0.8099, 0.0477, 0.7898], ["O", 0.4985, 0.6, 0.949], ["Al", 0.4985, 0.3517, 0.5696], ["O", 0.3066, 0.356, 0.8942], ["Hf", 0.4743, 0.9268, 0.7412], ["O", 0.1765, 0.6585, 0.5174], ["Al", 0.2893, 0.0903, 0.7934], ["Al", 0.8619, 0.3415, 0.6204], ["O", 0.0011, 0.8765, 0.6553], ["Hf", 0.8643, 0.1821, 0.7509], ["O", 0.8418, 0.0517, 0.8662], ["Hf", 0.6765, 0.7558, 0.5718], ["O", 0.456, 0.4748, 0.8621], ["Al", 0.3322, 0.8877, 0.6426], ["O", 0.4254, 0.7736, 0.7397], ["O", 0.2078, 0.7969, 0.813], ["O", 0.7722, 0.9649, 0.6422], ["Hf", 0.7366, 0.1585, 0.8333], ["Al", 0.973, 0.4263, 0.7575], ["O", 0.8235, 0.454, 0.5064], ["O", 0.0667, 0.6709, 0.6759], ["O", 0.9231, 0.2064, 0.8155], ["O", 0.4272, 0.2777, 0.9622], ["O", 0.5859, 0.1386, 0.9744], ["Hf", 0.2418, 0.0597, 0.8856], ["O", 0.1644, 0.033, 0.8146], ["O", 0.6645, 0.6814, 0.8908], ["Hf", 0.4279, 0.8733, 0.5623], ["Hf", 0.2494, 0.2722, 0.9468], ["O", 0.1937, 0.3759, 0.5848], ["O", 0.9934, 0.8989, 0.8045], ["Al", 0.3571, 0.389, 0.7413], ["O", 0.3413, 0.1399, 0.921], ["O", 0.1719, 0.7823, 0.9033], ["Hf", 0.3001, 0.7589, 0.8653], ["O", 0.3759, 0.0005, 0.5968], ["O", 0.1404, 0.0756, 0.6916], ["O", 0.6471, 0.5891, 0.5938], ["O", 0.652, 0.0844, 0.4884], ["O", 0.7928, 0.4438, 0.5932], ["O", 0.6849, 0.7702, 0.6376], ["O", 0.8442, 0.4188, 0.781], ["O", 0.9795, 0.2958, 0.7326], ["O", 0.6165, 0.8831, 0.8684], ["Al", 0.1366, 0.9013, 0.7908], ["Hf", 0.0095, 0.9663, 0.7117], ["O", 0.005, 0.5196, 0.7195], ["O", 0.1135, 0.2544, 0.6569], ["O", 0.2915, 0.7972, 0.5963], ["Hf", 0.3398, 0.666, 0.7134], ["O", 0.3889, 0.988, 0.7898], ["O", 0.2022, 0.6375, 0.751], ["O", 0.2227, 0.3557, 0.7279], ["O", 0.8903, 0.3968, 0.9924], ["O", 1.0, 0.083, 0.7574], ["O", 0.966, 0.6342, 0.9318], ["O", 0.2795, 0.2997, 0.506], ["Al", 0.9764, 0.5469, 0.6657], ["O", 0.3412, 0.1513, 0.658], ["O", 0.2026, 0.9787, 0.9417], ["O", 0.9206, 0.029, 0.5173], ["O", 0.5614, 0.6602, 0.8001], ["Hf", 0.7421, 0.5441, 0.6428], ["O", 0.0693, 0.4314, 0.5245], ["Al", 0.0122, 0.1979, 0.9253], ["O", 0.9688, 0.0425, 0.592], ["O", 0.5207, 0.0328, 0.9056], ["Hf", 0.385, 0.4936, 0.9209], ["Al", 0.6486, 0.9917, 0.5351], ["O", 0.8651, 0.8061, 0.8802], ["O", 0.1995, 0.172, 0.9903], ["O", 0.2623, 0.7732, 0.6738], ["O", 0.2825, 0.4349, 0.9666], ["O", 0.5242, 0.2515, 0.8865], ["O", 0.5892, 0.1069, 0.8285], ["Hf", 0.1248, 0.6121, 0.9012], ["O", 0.8857, 0.4917, 0.8772], ["Hf", 0.0921, 0.0825, 0.6281], ["O", 0.7952, 0.648, 0.8331], ["O", 0.7227, 0.2349, 0.7748], ["O", 0.1187, 0.6768, 0.5922], ["O", 0.9757, 0.2827, 0.5931], ["Al", 0.3386, 0.1381, 0.6007], ["O", 0.583, 0.0914, 0.6381], ["O", 0.7275, 0.9617, 0.9443], ["O", 0.7122, 0.0966, 0.5673], ["Al", 0.647, 0.2019, 0.6059], ["Hf", 0.1537, 0.2752, 0.538], ["Hf", 0.8669, 0.1458, 0.5595], ["Hf", 0.9465, 0.4338, 0.9332], ["Hf", 0.4083, 0.3044, 0.8519], ["O", 0.7785, 0.816, 0.7898], ["O", 0.5087, 0.0935, 0.727], ["O", 0.3402, 0.9291, 0.8672], ["Al", 0.2002, 0.7707, 0.5538], ["O", 0.041, 0.4208, 0.8044], ["Al", 0.716, 0.37, 0.7937], ["Hf", 0.8218, 0.6344, 0.8967], ["O", 0.3651, 0.9539, 0.6924], ["O", 0.0159, 0.6927, 0.7739], ["O", 0.0938, 0.8646, 0.5618], ["O", 0.1403, 0.1851, 0.9014], ["O", 0.0507, 0.3002, 0.9611], ["Al", 0.0895, 0.3522, 0.6201], ["O", 0.7193, 0.6497, 0.5244], ["O", 0.6365, 0.3116, 0.5683], ["Al", 0.2811, 0.0644, 0.6971], ["Hf", 0.499, 0.9815, 0.8419], ["O", 0.315, 0.5638, 0.5743], ["Al", 0.4888, 0.1658, 0.9282], ["O", 0.4452, 0.3431, 0.7001], ["O", 0.9398, 0.0864, 0.9431], ["O", 0.4566, 0.7269, 0.8689], ["O", 0.7499, 0.3208, 0.844], ["O", 0.6191, 0.9063, 0.708], ["O", 0.3936, 0.5298, 0.7471], ["Hf", 0.9175, 0.7527, 0.8204], ["Hf", 0.9768, 0.0492, 0.8268], ["O", 0.9266, 0.7911, 0.501], ["Hf", 0.7354, 0.9368, 0.752], ["O", 0.7938, 0.2087, 0.6251], ["O", 0.8529, 0.7953, 0.5903], ["Hf", 0.7041, 0.4822, 0.5433], ["O", 0.4287, 0.233, 0.5811], ["O", 0.109, 0.1615, 0.4922], ["Hf", 0.6588, 0.7531, 0.8292], ["Al", 0.1019, 0.8921, 0.9223], ["O", 0.9873, 0.8543, 0.9514], ["Hf", 0.8435, 0.8147, 0.6525], ["O", 0.73, 0.8683, 0.5249], ["O", 0.6028, 0.9115, 0.5808], ["O", 0.3944, 0.3575, 0.7926], ["O", 0.4087, 0.6028, 0.6623], ["Hf", 0.4445, 0.6066, 0.6039], ["Al", 0.5278, 0.4134, 0.6629], ["Al", 0.6018, 0.9237, 0.9205], ["O", 0.1318, 0.8939, 0.738], ["O", 0.5063, 0.9627, 0.5174], ["O", 0.3289, 0.1566, 0.8387], ["O", 0.862, 0.6455, 0.6611], ["O", 0.0355, 0.6646, 0.8494], ["Al", 0.5361, 0.6963, 0.9113], ["O", 0.8392, 0.2369, 0.5128], ["O", 0.2946, 0.6181, 0.9134], ["Hf", 0.1587, 0.538, 0.5654], ["O", 0.0553, 0.4887, 0.625], ["Hf", 0.9412, 0.8824, 0.5485], ["Hf", 0.9207, 0.368, 0.8397], ["O", 0.8609, 0.8824, 0.7154], ["O", 0.0458, 0.9774, 0.8818], ["O", 0.537, 0.8114, 0.9457]]}, "definitions": "The barrier for holes is the channel's valence edge less the insulator's, and that for electrons is the insulator's conduction edge less the channel's. By our own rule, the glass's valence edge passes over one filled level for every 20 anions, which in oxides usually puts it 0.2 to 0.7 eV under the highest, and with nitrogen can put it further. Its conduction edge passes over up to as many empty levels that are spread over fewer than ten atoms.", "run_times": ["r²SCAN and HSE06 on the channel's crystal in our DFT code (8 atoms): 64 s on 16 vCPUs (AMD EPYC).", "melt, quench and vibrations of the glass with PET-MAD, 6 runs (112 atoms): 1,629 to 2,533 s each on 4 vCPUs (AMD EPYC).", "r²SCAN relaxation of the glass in our DFT code, 6 runs (112 atoms): 223 to 724 s each on 16 vCPUs (AMD EPYC, Intel Xeon).", "levels of the glass in our DFT code, once with HSE06 and twice with dielectric-dependent PBE0, 6 runs (112 atoms): 414 to 774 s each on 16 vCPUs (AMD EPYC, Intel Xeon).", "melt and quench of the insulator on the channel with PET-MAD, 10 runs (268 atoms): 626 to 1,908 s each on 16 vCPUs (AMD EPYC, Intel Xeon).", "r²SCAN relaxation of the stack in our DFT code, 10 runs (268 atoms): 408 to 962 s each on 16 vCPUs (AMD EPYC, Intel Xeon)."]}